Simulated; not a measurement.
{"formula": "LuRhO3", "space_group": "Pnma", "property": "large polarons", "method": {"name": "r²SCAN, by Fröhlich's model and Feynman's solution of it, from the band masses, the Born charges and the vibrations at Γ", "program": "dft", "known_error": "In our tests on six simple semiconductors and halides, the electrons' coupling lay within 20% of the value that follows from measurements in five (listed by Devreese, arXiv:cond-mat/0004497) and was half of it in CuCl (whose measured phonon we took from memory), and holes, edges of d or f bands and compounds of Pb, Bi or Po weren't tested."}, "notes": ["Masses are in electron masses, at the polar phonons' energy from each band edge, and α is the Fröhlich coupling. The model leaves out short-range forces, which can trap a carrier whatever its α.", "Here k is in the reciprocal vectors of the cell that is given.", "The remaining notes are on the crystal's structure and ground state.", "In our tests on compounds of Rh, Ir, Pd, Pt or Au with oxygen or a halogen, the gap in r²SCAN was typically 30 to 50% narrower than HSE06's, which may itself be too wide."], "caution": "Some of these results are doubtful; see the notes after them.", "values": {"electron_frohlich_coupling": 2.51, "electron_polaron_binding_meV": 105, "electron_polaron_mass_m_e": 5.8, "hole_frohlich_coupling": null, "hole_polaron_binding_meV": null, "hole_polaron_mass_m_e": null, "mean_longitudinal_polar_phonon_meV": 41}, "structure": {"cell": {"a": 5.687, "b": 7.514, "c": 5.176}, "sites": [["Lu", "4c", 0.0846, 0.25, 0.4688], ["Rh", "4a", 0, 0, 0], ["O", "4c", 0.4426, 0.25, 0.6414], ["O", "8d", 0.1883, 0.5655, 0.6754]], "relaxed_in": "r²SCAN", "starting_structure": "a calculated one from the Materials Project"}, "ground_state": {"method": "r²SCAN", "program": "dft", "energy_above_hull_meV_per_atom": 0, "magnetic_order": "none"}, "notes_on_the_results": {"notes": ["ε∞ is 8.19 and ε₀ is 17.8, and 1/ε∞ − 1/ε₀, as a mean over directions, is 0.0659. The longitudinal polar modes that screen most lie between 21 and 82 meV. One mean stands for them only roughly.", "Electrons, at Γ: the conductivity mass is 3.2, and α uses ⟨√m⟩² = 3.8. Summed over the polar modes, α is 2.51, and with a mean phonon of 41 meV the length √(ħ/2mω) is 5.0 Å. The polaron is bound by 105 meV, and its mass is 5.8. With the band's anisotropy, the coupling is taken to add to the polaron's mass as α = 2.89 would in a round band. By direction and band, the masses run from about 2.1 to 17 or more, so one mass stands for them only roughly. So heavy a carrier, with so short a length, may really be a small polaron, which this model doesn't describe. Another valley at the zone-boundary point k = (0.5, 0, 0.5), 0.11 eV further from the gap, is left out.", "Holes, at Γ: the conductivity mass is 2.2, and α uses ⟨√m⟩² = 2.2, over 2 bands. Summed over the polar modes, α is 1.87, and with a mean phonon of 41 meV the length √(ħ/2mω) is 6.5 Å. The polaron is bound by 78.4 meV, and its mass is 3.1. The bands' mixing, which is left out, would make the polaron heavier. None of these numbers for the holes counts as a value, since in r²SCAN another valley at the zone-boundary point k = (0.5, 0, 0.5), or a flat stretch of the band, lies within 0.05 eV of their edge, and the model leaves that out.", "The lowest vibration at Γ, at 12 cm⁻¹, is too near zero to tell whether the crystal would distort.", "With so narrow a calculated gap, ε∞ and a light band's mass can be far off, and the polarons' values with them."]}, "run_times": {"this_property": ["r²SCAN DFPT Γ-point phonons, permittivity and Born charges with their ground state (20 atoms, 96 k-points, further k-points of its own for the field's response): 3.2 min on 16 vCPUs (Intel Xeon).", "r²SCAN single point with band energies (20 atoms, 54 k-points, bands at 56 k-points): 8 s on 16 vCPUs (AMD EPYC).", "r²SCAN single point with band energies, 6 runs (20 atoms, 54 k-points): from 7 s (bands at 7 k-points) to 34 s (bands at 11 k-points) on 4 vCPUs, summing to 2.0 min.", "Together these used 62 vCPU-minutes."]}}